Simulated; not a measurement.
{"formula": "K2BiInS4", "space_group": "P2/m", "property": "relaxed structure and formation energy", "method": {"name": "r²SCAN+rVV10", "program": "dft"}, "notes": ["A learned potential took the relaxation's first steps, and DFT finished it. No distortion of lower symmetry was looked for, except any that an order of spins or orbitals brings, so the crystal may be unstable against one.", "The values with spin–orbit coupling rest on a further run, with no atom moved. All the others leave it out. In our tests on four compounds of Pb, formation energies lay 0.12 eV per atom below measured enthalpies on average without the coupling, and 0.03 below with it.", "The hull is built from a list of measured and predicted phases of these elements, in the same method. Most of those were relaxed by a learned potential and then loosely by DFT, which in a few left the potential's cell as it was.", "Without spin–orbit coupling, which lowers free atoms of Tl, Pb, Bi and Po, the cohesive energy is too high.", "A label such as K1 counts that element's sites, in the structure's order.", "The formation energy is relative to bcc K, rhombohedral Bi, fcc In and orthorhombic S₈.", "Our list of phases has no other structure of this formula, so none was compared."], "caution": "Some of these results are doubtful; see the notes after them.", "values": {"formation_energy_eV_per_atom": -1.035, "energy_above_hull_meV_per_atom": 22, "cohesive_energy_eV_per_atom": 3.45, "band_gap_eV": 1.71, "gap_is_direct": false, "least_direct_gap_eV": 2.4, "density_g_per_cm3": 4.35, "volume_Å3_per_atom": 25.31, "magnetic_order": "none", "formation_energy_with_spin_orbit_eV_per_atom": -0.99, "band_gap_with_spin_orbit_eV": 1.68, "least_direct_gap_with_spin_orbit_eV": 2.02, "dimensions_of_bonding": 3, "is_polar": false, "nearest_neighbours_Å": {"In–S": 2.68, "Bi–S": 2.81, "K–S": 3.1}, "neighbours": {"K1": "6 S at 3.22 Å [KS₆ octahedron, angles 77 to 103°]", "K2": "6 S (4 at 3.10 and 2 at 3.11 Å) [KS₆ octahedron, angles 76 to 104°]", "Bi": "6 S (4 at 2.81 and 2 at 2.82 Å) [BiS₆ octahedron, angles 84 to 96°]", "In": "6 S (2 at 2.68 and 4 at 2.69 Å) [InS₆ octahedron, angles 84 to 96°]", "S1": "1 In at 2.68 Å, 2 Bi at 2.81 Å and 3 K (2 at 3.10 and 1 at 3.22 Å)", "S2": "2 In at 2.69 Å, 1 Bi at 2.82 Å and 3 K (1 at 3.11 and 2 at 3.22 Å)"}, "shortest_distances_of_other_pairs_Å": {"K–K": 3.99, "Bi–Bi": 3.99, "In–In": 3.99}, "lowest_mixture_of_other_formulas": [{"formula": "KBiS2", "space_group": "R-3m", "share_of_atoms": 0.5, "formation_energy_eV_per_atom": -0.952, "structure_is_from": "the Materials Project"}, {"formula": "KInS2", "space_group": "C2/c", "share_of_atoms": 0.5, "formation_energy_eV_per_atom": -1.162, "structure_is_from": "the Materials Project"}], "energy_above_that_mixture_meV_per_atom": 22}, "structure": {"cell": {"a": 6.962, "b": 3.989, "c": 7.642, "beta": 107.45}, "sites": [["K", "1a", 0, 0, 0], ["K", "1e", 0.5, 0.5, 0], ["Bi", "1f", 0, 0.5, 0.5], ["In", "1g", 0.5, 0, 0.5], ["S", "2m", 0.2518, 0, 0.7089], ["S", "2n", 0.2805, 0.5, 0.2994]], "relaxed_in": "r²SCAN+rVV10", "before_relaxation": {"source": "a calculated one from the Alexandria database", "space_group": "P2/m", "cell": {"a": 7.05, "b": 4.043, "c": 7.747, "beta": 107.46}, "sites": [["K", "1a", 0, 0, 0], ["K", "1e", 0.5, 0.5, 0], ["Bi", "1f", 0, 0.5, 0.5], ["In", "1g", 0.5, 0, 0.5], ["S", "2m", 0.2503, 0, 0.7066], ["S", "2n", 0.2805, 0.5, 0.3011]]}}, "notes_on_the_results": {"notes": ["Through its 6 S, Bi shares edges with 2 Bi and 4 In. Through its 6 S, In shares edges with 4 Bi and 2 In. That count leaves out K.", "No moments survive from a start with parallel spins.", "The band gap is indirect, from a point near k = (0.5, 0.1, 0.01) to Γ. The least direct gap lies at the zone-boundary point k = (0.5, 0, 0). Here k is in the reciprocal axes of the conventional cell.", "Spin–orbit coupling narrows the gap in r²SCAN+rVV10 little, if at all. In our tests on such compounds of Pb, Bi or Po, that gap was typically 20 to 30% narrower than HSE06's, which may itself be too wide."], "on_the_method": {"known_error": "On compounds with a large volume per atom in our tests, it missed measured formation enthalpies by 0.06 eV per atom and volumes by 1.7% on average. Its competing phases and elements may have used any of our builds. Put on one zero, their energies agreed within 0.13 meV per atom in nine of ten, but about one magnetic run in fifty ended in another state."}}, "run_times": {"relaxation_and_ground_state": ["The learned potential PET-MAD, first guess at the structure, which DFT may not use (8 atoms): 9 s on 4 vCPUs (AMD EPYC).", "r²SCAN+rVV10 single point, 3 runs (8 atoms): from 11 s (32 k-points) to 23 s (200 k-points) on 4 vCPUs (Intel Xeon), summing to 53 s.", "r²SCAN+rVV10 relaxation (8 atoms, 50 k-points, 5 steps): 22 s on 4 vCPUs (Intel Xeon).", "r²SCAN+rVV10 single point with band energies (8 atoms, 50 k-points, bands at 117 k-points): 19 s on 16 vCPUs (Intel Xeon).", "r²SCAN+rVV10 single point with band energies, 2 runs (8 atoms, 50 k-points): 11 s (bands at 17 k-points) and 18 s (bands at 47 k-points) on 4 vCPUs (Intel Xeon).", "r²SCAN+rVV10+SOC single point with band energies (8 atoms, 32 k-points, bands at 13 k-points): 7 s on 16 vCPUs (Intel Xeon).", "Together these used 14 vCPU-minutes."]}}